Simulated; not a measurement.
{"formula": "Sr3Fe2GaO9", "space_group": "P-3m1", "property": "orbital make-up of the electronic states", "method": {"name": "r²SCAN+U (U = 2.5 eV on Fe), with Löwdin's projections of the states", "program": "our DFT code", "known_error": "In our tests on eleven compounds of Cr to Ni, VASP's U, which acts on other orbitals than our DFT code's, gave the d states 1 to 9 points more of the valence edge, in one made the lowest empty state another band's, and moved the d states' centre up by up to 0.4 eV and the anion's p down by up to 0.6 in the five where those were compared, while another choice of orbitals often changes a share by 10 to 60% of itself."}, "notes": ["Our DFT code projects the states on free atoms' orbitals, made orthogonal by Löwdin's method, and our own script averages over energy, so counts and shares are approximate.", "A shell's centre is the mean energy of the middle 80% of its filled states, over all its element's atoms, and its marks are the means around their 10% and 90% points. Its count includes its share of the bonds, so a formally empty shell has one too.", "What a shell has below the lowest energy that is counted, as in the 2s bands of N, O and F, is left out, so its count can be short.", "Energies are from the Fermi level, and states are counted down to −12 eV, or −17 for Ga 4s. A shell may have gaps between its marks, so its centre is a mean and needn't be a level. Weight in a distant band can pull a mark far out, and the centre too.", "The U lowers the filled states of the shell that it acts on and raises the empty ones, so these figures depend on its size.", "Densities of states are of both spins, and are converged to about 5%, except beside narrow peaks and in dips. Those at the Fermi level are averaged over about 0.1 eV, so beside a steep edge they take in its tail.", "The rest of the states lies in shells that aren't named, such as most elements' outer s, or in no orbital, as between the atoms. Most metals' empty p shells aren't projected on, so their neighbours' counts and shares take in part of that weight.", "The empty d shell of Sr is projected on for the shares, and not for the counts.", "The d shell of Sr is wide enough to take in part of the neighbours' states, so its weight at the Fermi level can be too high.", "The remaining notes are on the crystal's structure and ground state.", "r²SCAN+U can choose the wrong magnetic order, or give one to a crystal that really has none."], "caution": "The crystal's structure or ground state is in some doubt; see the notes after the results.", "values": {"filled_shells": {"Fe 3d": {"electrons_per_atom": 5.6, "centre_eV": -5.78, "lower_mark_eV": -7.0, "upper_mark_eV": -2.2}, "Ga 4s": {"electrons_per_atom": 0.4, "centre_eV": -6.73, "lower_mark_eV": -7.6, "upper_mark_eV": -3.3}, "Ga 4p": {"electrons_per_atom": 0.7, "centre_eV": -4.24, "lower_mark_eV": -6.1, "upper_mark_eV": -1.5}, "O 2p": {"electrons_per_atom": 5.1, "centre_eV": -2.32, "lower_mark_eV": -5.4, "upper_mark_eV": -0.6}}, "states_at_the_fermi_level_per_eV_per_atom": 0.25, "mean_states_per_eV_per_atom_in_ranges_from_the_fermi_level": {"−1.5 to 0 eV": 0.8, "−0.3 to 0 eV": 0.38, "0 to 0.3 eV": 0.18, "0 to 1.5 eV": 0.092}, "shares_at_the_fermi_level_percent": {"O 2p": 87, "Fe 3d": 9, "Sr 4d": 1, "Ga 4p": 1, "the rest": 3}, "states_at_the_fermi_level_per_eV_per_atom_of_its_element": {"Sr 4d": 0.01, "Fe 3d": 0.17, "Ga 4s": 0.006, "Ga 4p": 0.021, "O 2p": 0.36}}, "structure": {"cell": {"a": 5.437, "c": 6.669}, "sites": [["Sr", "1a", 0, 0, 0], ["Sr", "2d", "1/3", "2/3", 0.3322], ["Fe", "2d", "1/3", "2/3", 0.8307], ["Ga", "1b", 0, 0, 0.5], ["O", "3e", 0.5, 0, 0], ["O", "6i", 0.1689, 0.8311, 0.6712]], "relaxed_in": "r²SCAN+U (U = 2.5 eV on Fe)", "starting_structure": "a calculated one from the Alexandria database"}, "ground_state": {"method": "r²SCAN+U", "program": "our DFT code", "energy_above_hull_meV_per_atom": 40, "magnetic_order": "ferromagnetic"}, "notes_on_the_results": {"notes": ["Within 1.5 eV of the Fermi level the density of states, per eV and atom and averaged over about 0.1 eV, is highest (1.12) at −1.25 eV. It stays above half of that from −2.28 to −0.48 eV, which reaches beyond those 1.5 eV. Within 1.5 eV of the Fermi level it is lowest (0.060) at +0.60 eV.", "The remaining notes are on the crystal's structure and ground state.", "The electrons with a U may settle in several states, and this is the lowest that a search found in this cell.", "The crystal comes out as a metal with its U, which suits insulators: a U favours moments, and an order of charges or orbitals that would open a gap can be missed."]}, "run_times": {"this_property": ["Our DFT code, r²SCAN+U single point with density of states, 2 runs (15 atoms, 384 k-points, 1,960-point k-mesh for the density of states, spin-polarised): 43 to 55 s each on 16 vCPUs (AMD EPYC).", "Of these, the runs added for the analysis of the shells (methods run: r²SCAN+U) used 11 vCPU-minutes.", "Of these, the runs added for the analysis of the Fermi level (methods run: r²SCAN+U) used 15 vCPU-minutes.", "A calculation may also rest on runs that weren't added for it."]}}